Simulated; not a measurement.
{"formula": "NbVRhPt", "space_group": "Pmmm", "property": "magnetic moments under pressure", "method": {"name": "r²SCAN, from cells of slightly less and more volume with the shape and atoms relaxed, at 0 K", "program": "dft", "known_error": "In our tests of r²SCAN on three strongly magnetic metals, the net moment's fall with pressure was within 12% of the measured one in two of them, but three times too small in YFe₂, and in 29 crystals whose d ln m/d ln V was 1 or more, another meta-GGA found no magnetic order in half, and typically differed by a factor of two in the rest."}, "notes": ["The values leave out spin–orbit coupling.", "The remaining notes are on the crystal's structure and ground state.", "r²SCAN can give a metal moments that are too large, or that the real one lacks, and can choose the wrong order."], "values": {"log_moment_slope_with_log_volume": 4.44, "hydrostatic_bulk_modulus_GPa": 224}, "structure": {"cell": {"a": 3.875, "b": 3.893, "c": 3.962}, "sites": [["Nb", "1a", 0, 0, 0], ["V", "1d", 0.5, 0, 0.5], ["Rh", "1f", 0.5, 0.5, 0], ["Pt", "1g", 0, 0.5, 0.5]], "relaxed_in": "r²SCAN", "starting_structure": "a calculated one from the Alexandria database"}, "ground_state": {"method": "r²SCAN", "program": "dft", "energy_above_hull_meV_per_atom": 21, "magnetic_order": "antiferromagnetic"}, "notes_on_the_results": {"notes": ["With 2% less and more volume (steps of 0.02 in ln V), and the shape and atoms relaxed, in the same magnetic order, the pressure changes by +4.66 and −4.29 GPa, which is a bulk modulus of 224 GPa. Each 1% of volume changes a by 0.42%, b by 0.25% and c by 0.33%.", "The integral of the spin density's size, which is 0.43 μB per atom, changes by −9.55% when squeezed and by +8.21% when stretched, so d ln m/d ln V is 4.44."]}, "run_times": {"this_property": ["r²SCAN relaxation in a fixed cell, 6 runs (16 atoms, 400 k-points, spin-polarised): from 40 s (3 steps) to 1.7 min (2 steps) on 16 vCPUs, summing to 6.1 min."]}}